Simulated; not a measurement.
{"formula": "Li5PuO6", "space_group": "C2/m", "property": "relaxed structure and formation energy", "method": {"name": "r²SCAN", "program": "dft", "known_error": "On compounds of Pa to Cm in our tests, with or without rVV10, it missed over 50 measured formation enthalpies by 0.07 to 0.08 eV per atom and 147 volumes by 2.2% on average."}, "notes": ["A learned potential took the relaxation's first steps, and DFT finished it. No distortion of lower symmetry was looked for, except any that an order of spins or orbitals brings, so the crystal may be unstable against one.", "The values with spin–orbit coupling rest on a further run, with no atom moved and the spins started along c. All the others leave it out. With Pa to Cm we haven't tested the coupling's effect on the formation energy against measurement, and it can differ much between functionals and between programs.", "The hull is built from a list of measured and predicted phases of these elements, in the same method. Most of those were relaxed by a learned potential and then loosely by DFT, which in a few left the potential's cell as it was.", "In our tests the cohesive energies of Th to Cm missed by up to 1 eV per atom.", "The density takes Pu's mass number as 244.", "A label such as Li1 counts that element's sites, in the structure's order.", "The formation energy is relative to bcc Li, distorted δ-Pu (not its usual form, antiferromagnetic in r²SCAN, unlike the real metal) and O₂ molecules.", "Our list of phases has no other structure of this formula, so none was compared.", "A partly filled 5f shell has several states in r²SCAN, and a calculation can end in one that is up to 0.1 eV per atom above the lowest, with another gap and another ranking of the magnetic orders.", "The moments on plutonium are the spins alone, without the orbital moment, which opposes the spin and is usually as large or larger. The real moments on plutonium, and their order, may be quite different, or they may vanish.", "Plutonium has no stable isotope, so this crystal is radioactive.", "With spin–orbit coupling a gap in r²SCAN is usually too narrow, so it needn't be nearer the real one than the gap without.", "r²SCAN can choose the wrong magnetic order, or give one to a crystal that really has none."], "caution": "Some of these results are doubtful; see the notes after them.", "values": {"formation_energy_eV_per_atom": -2.358, "energy_above_hull_meV_per_atom": 0, "cohesive_energy_eV_per_atom": 4.71, "band_gap_eV": 1.83, "gap_is_direct": false, "least_direct_gap_eV": 2.09, "density_g_per_cm3": 5.53, "volume_Å3_per_atom": 9.37, "magnetic_order": "ferromagnetic", "kind_of_order_is_decided_in_this_method": false, "net_moment_μB_per_formula_unit": 1.0, "formation_energy_with_spin_orbit_eV_per_atom": -2.415, "band_gap_with_spin_orbit_eV": 1.55, "dimensions_of_bonding": 3, "is_polar": false, "nearest_neighbours_Å": {"Pu–O": 1.96, "Li–O": 2.09}, "neighbours": {"Li1": "6 O (4 at 2.10 and 2 at 2.25 Å) [LiO₆ octahedron, angles 85 to 95°]", "Li2": "6 O (2 at 2.09, 2 at 2.12 and 2 at 2.22 Å) [LiO₆ octahedron, angles 81 to 94°]", "Li3": "6 O (2 at 2.11, 2 at 2.12 and 2 at 2.13 Å) [LiO₆ octahedron, angles 83 to 94°]", "Pu": "6 O (2 at 1.96 and 4 at 2.01 Å) [PuO₆ octahedron]", "O1": "1 Pu at 1.96 Å and 5 Li (2 at 2.11, 2 at 2.22 and 1 at 2.25 Å)", "O2": "1 Pu at 2.01 Å and 5 Li at 2.09 to 2.13 Å"}, "shortest_distances_of_other_pairs_Å": {"Li–Li": 2.87, "Li–Pu": 2.98}, "lowest_mixture_of_other_formulas": [{"formula": "Li4PuO5", "space_group": "I4/m", "share_of_atoms": 0.833, "formation_energy_eV_per_atom": -2.456, "structure_is_by_analogy": true}, {"formula": "Li2O2", "space_group": "P6_3/mmc", "share_of_atoms": 0.167, "formation_energy_eV_per_atom": -1.528, "structure_is_from": "the Materials Project"}], "energy_above_that_mixture_meV_per_atom": -58}, "structure": {"cell": {"a": 5.174, "b": 8.984, "c": 5.133, "beta": 109.44}, "sites": [["Li", "2a", 0, 0, 0], ["Li", "4g", 0, 0.3191, 0], ["Li", "4h", 0, 0.1674, 0.5], ["Pu", "2d", 0, 0.5, 0.5], ["O", "4i", 0.264, 0, 0.7302], ["O", "8j", 0.2374, 0.3422, 0.7424]], "relaxed_in": "r²SCAN", "before_relaxation": {"source": "a calculated one from the Alexandria database", "space_group": "C2/m", "cell": {"a": 5.256, "b": 9.089, "c": 5.215, "beta": 109.76}, "sites": [["Li", "2a", 0, 0, 0], ["Li", "4g", 0, 0.3215, 0], ["Li", "4h", 0, 0.1669, 0.5], ["Pu", "2d", 0, 0.5, 0.5], ["O", "4i", 0.2656, 0, 0.7296], ["O", "8j", 0.2364, 0.3429, 0.7415]]}}, "notes_on_the_results": {"notes": ["Another state ties with parallel spins, which are shown by convention.", "The lowest orders that were compared lie within 1 meV per magnetic atom of each other, so in this method the crystal would order only below about 10 K, if at all, unless other pairs of spins couple more strongly.", "Through their 6 O, Li1 and Li2 each share edges with 10 Li and 2 Pu, and corners with 4 Li (Li–O–Li 171 to 175°) and 2 Pu. Through its 6 O, Li3 shares edges with 9 Li and 3 Pu, and corners with 6 Li (Li–O–Li 171 to 175°). Through its 6 O, Pu shares edges with 12 Li, and corners with 6 Li.", "The relaxed crystal is itself among the listed phases, one from Alexandria.", "The magnetic order is undecided, since the lowest states are too close to rank with confidence.", "The gap depends on the order: in r²SCAN and on the same k-points, another state, with opposed spins and no net moment, has a gap that is 0.10 eV wider.", "The band gap runs from the top of the valence bands at a point near k = (0.4, 0.02, −0.39) in the minority spin to the bottom of the conduction bands at the zone-boundary point k = (0, 0, 0.5) in the other. The least direct gap within one spin lies at a point near k = (0.27, 0, −0.52). r²SCAN puts the filled 5f levels of plutonium too high and the empty ones too low, so the real gap may be much wider than r²SCAN's, as it was by 1.5 to 2 eV in our tests of three dioxides. Here k is in the reciprocal axes of the conventional cell."]}, "run_times": {"relaxation_and_ground_state": ["The learned potential PET-OMat, first guess at the structure, which DFT may not use (12 atoms): 10 s on 4 vCPUs (AMD EPYC).", "r²SCAN single point, 7 runs: from 7 s (12 atoms, 60 k-points, spin-polarised, light settings) to 36 s (24 atoms, 32 k-points, spin-polarised, light settings) on 4 vCPUs, summing to 1.9 min.", "r²SCAN single point, 10 runs (spin-polarised): from 9 s (24 atoms, 32 k-points, light settings) to 29 s (12 atoms, 100 k-points) on 16 vCPUs (Intel Xeon), summing to 3.4 min.", "r²SCAN relaxation (12 atoms, 100 k-points, spin-polarised, 8 steps): 39 s on 16 vCPUs (Intel Xeon).", "r²SCAN single point with band energies, 3 runs (12 atoms, 392 k-points, spin-polarised): from 11 s (bands at 151 k-points) to 35 s (bands at 17 k-points) on 16 vCPUs, summing to 69 s.", "r²SCAN single point with band energies (12 atoms, 60 k-points, bands at 15 k-points, spin-polarised): 23 s on 4 vCPUs (Intel Xeon).", "r²SCAN+SOC single point with band energies, 2 runs (12 atoms, 60 k-points): 28 s (bands at 15 k-points) and 2.1 min (with a search for the band edges over many further k-points) on 16 vCPUs (Intel Xeon).", "Together these used 2.2 vCPU-hours."]}}